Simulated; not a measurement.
{"formula": "K4CeY3Te8", "space_group": "R-3m", "property": "Bader charges", "method": {"name": "r²SCAN+rVV10, with Bader's analysis of the density", "program": "our DFT code", "known_error": "In our tests on over 100 crystals, our DFT code's and VASP's mean charges of an element differed by 0.01 e in the median, and by about 0.3 e at most, in perchlorates, where our DFT code's match a calculation with all the electrons."}, "notes": ["A Bader charge is not an oxidation state: in a salt it's usually smaller, and in an alloy it also counts how the atoms share the space.", "Our own script averages the atoms' charges, and gives any maximum of the density on a bond between two like atoms of a non-metal or metalloid to those atoms.", "The values leave out spin–orbit coupling.", "The remaining notes are on the crystal's structure and ground state.", "r²SCAN leaves the 4f electron of trivalent Ce at the Fermi level, which can make an insulator a metal. A partly filled 4f shell has several states in r²SCAN, and a calculation can end in one that is up to 0.1 eV per atom above the lowest.", "The ground state leaves out spin–orbit coupling, which may narrow its gap.", "r²SCAN+rVV10 can choose the wrong magnetic order, or give one to a crystal that really has none."], "caution": "The crystal's structure or ground state is in some doubt; see the notes after the results.", "structure": {"cell": {"a": 9.019, "c": 24.293}, "sites": [["K", "3a", 0, 0, 0], ["K", "9e", 0.5, 0, 0], ["Ce", "3b", 0, 0, 0.5], ["Y", "9d", 0.5, 0, 0.5], ["Te", "6c", 0, 0, 0.237], ["Te", "18h", 0.1627, 0.8373, 0.0952]], "relaxed_in": "r²SCAN+rVV10", "starting_structure": "a calculated one from the Alexandria database"}, "values": {"mean_charges_e": {"K": 0.79, "Ce": 1.71, "Y": 1.89, "Te": -1.32}, "mean_basin_volumes_Å3": {"K": 22.3, "Ce": 22.6, "Y": 16.7, "Te": 51.1}}, "ground_state": {"method": "r²SCAN+rVV10", "program": "our DFT code", "energy_above_hull_meV_per_atom": 3, "magnetic_order": "ferromagnetic", "kind_of_order_is_decided_in_this_method": false}, "notes_on_the_results": {"notes": ["The remaining notes are on the crystal's structure and ground state.", "The magnetic order is undecided, since the lowest states are too close to rank with confidence. The spins lie 9.0 Å or more apart and hardly couple, so they would be paramagnetic at all but the lowest temperatures.", "Beside the open 4f shell of trivalent Ce, the gap in r²SCAN+rVV10 usually opens at the 4f levels, and one of this size was typically a third of HSE06's in our tests."]}, "run_times": {"this_property": ["Our DFT code, r²SCAN+rVV10 single point with Bader charges (16 atoms, 4×4×4 k-mesh, spin-polarised): 70 s on 16 vCPUs (Intel Xeon)."]}}